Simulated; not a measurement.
{"formula": "Pb2RuCl8", "space_group": "C2/m", "property": "refractive index and optical absorption", "method": {"name": "r²SCAN+rVV10 by independent particles, moved to HSE06's gap, without excitons, local fields, phonons or spin–orbit coupling", "program": "dft", "known_error": "We have no test on magnets, and in our tests on 54 other crystals with direct gaps over 1.2 eV, it missed the refractive index measured below the gap by 3% on average."}, "notes": ["Spin–orbit coupling, which is left out, may change the gap and this spectrum.", "The onsets share the error of HSE06's gap. In our one test on a magnet of a 4d or 5d metal HSE06's gap was about 2 eV wider than the measured one, and in 44 magnetic insulators of 3d metals it missed by 0.7 eV on average.", "The remaining notes are on the crystal's structure and ground state.", "Without a U, the gap in r²SCAN+rVV10 of a compound with moments on an open d shell can be several times too narrow.", "The magnetic orders were compared without spin–orbit coupling, which is strong on Ru, and can change which is lowest.", "r²SCAN+rVV10 can choose the wrong magnetic order, or give one to a crystal that really has none."], "structure": {"cell": {"a": 11.675, "b": 8.981, "c": 5.849, "beta": 102.67}, "sites": [["Pb", "4i", 0.3471, 0, 0.1289], ["Ru", "2a", 0, 0, 0], ["Cl", "4i", 0.1268, 0, 0.3543], ["Cl", "4i", 0.4077, 0, 0.6997], ["Cl", "8j", 0.1193, 0.1772, 0.8642]], "relaxed_in": "r²SCAN+rVV10", "starting_structure": "a calculated one from the Alexandria database"}, "values": {"refractive_index_at_long_wavelengths": 2.19, "electronic_permittivity": 4.78, "refractive_index_at_589_nm": 2.19, "refractive_index_at_589_nm_by_polarisation": {"along b": 1.99, "at 9° from a": 2.1, "nearly perpendicular to the ab plane": 2.45}, "birefringence_at_long_wavelengths": 0.179, "birefringence_at_589_nm": 0.464, "abbe_number": null, "onset_of_direct_absorption_at_1_per_μm_eV": 1.9, "onset_above_band_gap_eV": 0.09, "onset_of_direct_absorption_at_10_per_μm_eV": 2.82, "direct_absorption_at_589_nm_per_μm": 1.8, "efficiency_of_an_ideal_solar_cell_0.5_μm_thick_by_direct_absorption_percent": 18.4}, "ground_state": {"method": "r²SCAN+rVV10", "program": "dft", "energy_above_hull_meV_per_atom": 43, "magnetic_order": "antiferromagnetic"}, "notes_on_the_results": {"notes": ["Every transition is moved up by 1.22 eV, which makes the least direct gap 1.90 eV, as in HSE06. The band gap in HSE06 is 1.81 eV, and without phonons nothing is absorbed between the two.", "The transition across r²SCAN+rVV10's least direct gap is weak: its Kane energy 2|p|²/m is 0.03 eV, as a mean over polarisations. No transition at that point up to 3.0 eV higher has a mean Kane energy of 1 eV.", "Some polarisation reaches 1 per μm at 1.90 eV, and each has done so by 2.38 eV. But they don't all reach it at once until 2.71 eV.", "Up to 9 eV, the mean ε₂, smoothed by 0.1 eV, has peaks of 2.9 at 2.9 eV and 7.0 at 7.3 eV.", "Light of 589 nm lies above the direct gap, so the index there is the real part of a complex one, which we haven't tested and which can change fast with the wavelength. The mean index doesn't rise from 656 nm to 486, where it is 2.58 and 2.55, so it has no Abbe number.", "Sunlight (AM1.5G) offers 19.4 mA/cm² above the band gap of 1.81 eV, of which a film 500 nm thick on a mirror, with no reflection at its front, absorbs 13.3 by direct transitions. With only the radiative loss of a perfect absorber with that gap, a film's efficiency would be 18.4%. That is as uncertain as the absorption near the edge.", "The shift exceeds the gap that it corrects, so the strength of the absorption near the edge is uncertain. Where that absorption is strong, the index is uncertain too, even at long wavelengths. In a magnet one shift for all transitions is crude, and those within an ion's own shell, which colour many such crystals, are missing. Local fields would lower the index and the absorption most for light polarised perpendicular to its layers. In our tests on four layered semiconductors, that index less the one within the layers was 0.2 to 0.6 too high, so a large birefringence may be half the real one, and a small one many times too small or of the wrong sign. With Pb, spin–orbit coupling could lower the edge by anything from almost nothing to about 1.2 eV, and no value from this spectrum is corrected for that. If p, d or f levels of Pb form a band edge, spin–orbit coupling mixes them, which can brighten a weak or forbidden transition, though not one that parity forbids, and can shrink the spread between polarisations."]}, "run_times": {"this_property": ["HSE06 single point with band energies (22 atoms, 16 k-points, bands at 4 k-points, spin-polarised): 71 s on 32 vCPUs (Intel Xeon).", "r²SCAN+rVV10 single point with independent-particle optics (22 atoms, 75 k-points, 217 bands, k·p interpolation between the k-points, spin-polarised): 66 s on 16 vCPUs (AMD EPYC).", "r²SCAN+rVV10 single point with independent-particle optics (22 atoms, 75 k-points, 1 k-point for the optics, 44 empty bands, spin-polarised): 1.9 min on 16 vCPUs (Intel Xeon).", "Together these used 87 vCPU-minutes."]}}